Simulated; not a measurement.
{"formula": "RbTl2TiCl6", "space_group": "P-1", "property": "band gap", "method": {"name": "HSE06, without phonons or spin–orbit coupling, but for the values that name the coupling", "program": "dft", "known_error": "In our tests on 44 magnetic insulators of 3d metals, HSE06 missed the measured gap, mostly an edge of absorption, by 0.7 eV on average, and was usually too wide."}, "notes": ["The least direct gap is taken within one spin.", "Excitations within a partly filled d shell can absorb light far below this gap.", "That is with the moments along c, and is only an estimate, since a magnet's band edges may be other states in the two methods.", "Coordinates of k are in the reciprocal axes of the conventional cell.", "The remaining notes are on the crystal's structure and ground state.", "r²SCAN+U+rVV10 can choose the wrong magnetic order, or give one to a crystal that really has none.", "A U can give moments to a compound with one d electron that really has none, as it does the metal SrVO₃, and VO₂, whose ions really pair.", "With a U, an order of the d orbitals can distort a crystal far more than it really does."], "caution": "The crystal's structure or ground state is in some doubt; see the notes after the results.", "values": {"band_gap_eV": 2.57, "gap_type": "indirect", "valence_top_at": "zone-boundary point k = (0.5, 0.5, 0.5)", "conduction_bottom_at": "Γ", "least_direct_gap_eV": 2.75, "least_direct_gap_at": "zone-boundary point k = (0.5, 0, 0)", "band_gap_with_spin_orbit_eV": 2.56, "sizes_of_the_largest_moments_within_atomic_spheres_μB": {"Ti": 0.82}}, "structure": {"cell": {"a": 6.979, "b": 7.208, "c": 7.209, "alpha": 67.82, "beta": 67.4, "gamma": 67.87}, "sites": [["Rb", "1a", 0, 0, 0], ["Tl", "2i", 0.2562, 0.2737, 0.2549], ["Ti", "1h", 0.5, 0.5, 0.5], ["Cl", "2i", 0.1798, 0.6742, 0.3745], ["Cl", "2i", 0.3048, 0.6197, 0.8173], ["Cl", "2i", 0.3856, 0.1852, 0.6723]], "relaxed_in": "r²SCAN+U+rVV10 (U = 1.4 eV on Ti)", "starting_structure": "a calculated one from the Alexandria database"}, "ground_state": {"method": "r²SCAN+U+rVV10", "program": "dft", "energy_above_hull_meV_per_atom": 29, "band_gap_eV": 1.64, "band_gap_with_spin_orbit_eV": 1.63, "magnetic_order": "ferromagnetic", "kind_of_order_is_decided_in_this_method": false}, "notes_on_the_results": {"notes": ["Both edges belong to the majority spin.", "The gap with spin–orbit coupling is HSE06's, less the 0.01 eV that the coupling takes from the gap in r²SCAN+U+rVV10 on this structure.", "The remaining notes are on the crystal's structure and ground state.", "The crystal's relaxation began in space group R3 with 10 atoms in the primitive cell, and didn't keep that symmetry.", "The magnetic order is undecided, since the lowest states are too close to rank with confidence.", "The gap depends on the order: in r²SCAN+U+rVV10 and on the same k-points, another state, with opposed spins and no net moment, has a gap that is 0.21 eV wider."]}, "run_times": {"this_property": ["HSE06 single point with band energies (10 atoms, 3×3×3 k-mesh, bands at 8 k-points, spin-polarised): 71 s on 16 vCPUs (Intel Xeon)."]}}